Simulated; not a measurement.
{"formula": "Y4AgIn", "space_group": "P4/mmm", "property": "magnetic moments under pressure", "method": {"name": "r²SCAN, from cells of slightly less and more volume with the shape and atoms relaxed, at 0 K", "program": "dft", "known_error": "In our tests of r²SCAN on three strongly magnetic metals, the net moment's fall with pressure was within 12% of the measured one in two of them, but three times too small in YFe₂, and in 29 crystals whose d ln m/d ln V was 1 or more, another meta-GGA found no magnetic order in half, and typically differed by a factor of two in the rest."}, "notes": ["The remaining notes are on the crystal's structure and ground state.", "r²SCAN can give a metal moments that are too large, or that the real one lacks, and can choose the wrong order."], "caution": "The crystal's structure or ground state is in some doubt; see the notes after the results.", "values": {"log_moment_slope_with_log_volume": -0.28, "hydrostatic_bulk_modulus_GPa": 54.6}, "structure": {"cell": {"a": 3.669, "c": 12.511}, "sites": [["Y", "2g", 0, 0, 0.3429], ["Y", "2h", 0.5, 0.5, 0.1435], ["Ag", "1a", 0, 0, 0], ["In", "1d", 0.5, 0.5, 0.5]], "relaxed_in": "r²SCAN", "starting_structure": "a calculated one from the Alexandria database"}, "ground_state": {"method": "r²SCAN", "program": "dft", "energy_above_hull_meV_per_atom": 49, "magnetic_order": "ferromagnetic", "kind_of_order_is_decided_in_this_method": false}, "notes_on_the_results": {"notes": ["With 2% less and more volume (steps of 0.02 in ln V), and the shape and atoms relaxed, in the same magnetic order, the pressure changes by +1.13 and −1.05 GPa, which is a bulk modulus of 54.6 GPa. Each 1% of volume changes a by 0.31% and c by 0.38%.", "The integral of the spin density's size, which is 0.46 μB per atom, changes by +0.54% when squeezed and by −0.58% when stretched, so d ln m/d ln V is −0.28. The net moment changes by +0.011 and −0.012 μB per formula unit.", "The remaining notes are on the crystal's structure and ground state.", "The magnetic order is undecided, since the lowest states are too close to rank with confidence."]}, "run_times": {"this_property": ["r²SCAN relaxation in a fixed cell, 5 runs (6 atoms, 512 k-points, spin-polarised): from 13 s (1 step) to 29 s (3 steps) on 16 vCPUs, summing to 99 s."]}}